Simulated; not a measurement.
{"formula": "MgSnVF6", "space_group": "P-31c", "property": "magnetic ground state among collinear orders", "method": {"name": "r²SCAN+U (U = 1 eV on V)", "program": "dft", "known_error": "On oxides and halides with a U in our tests, it told rightly whether a magnet has a net moment or is an antiferromagnet in 158 of 184, missed measured ordered moments by 0.3 μB on average, and gave an order to 10 of 11 that really have none. Its competing phases and elements may have used one too. Put on one zero, their energies agreed within 0.13 meV per atom in nine of ten, but about one magnetic run in fifty ended in another state."}, "notes": ["The moments are spins alone, and a site's is that within a sphere whose radius is about 0.4 of its atom's shortest bond.", "The values with spin–orbit coupling rest on a further run, with no atom moved and the spins started along c. All the others leave it out.", "In our tests on five chlorides and bromides, the gap in r²SCAN with a U was up to 1.5 eV too narrow. We have tested no fluoride, whose gap may be several eV too narrow."], "caution": "Some of these results are doubtful; see the notes after them.", "structure": {"cell": {"a": 5.38, "c": 10.131}, "sites": [["Mg", "2c", "1/3", "2/3", 0.25], ["Sn", "2b", 0, 0, 0], ["V", "2d", "2/3", "1/3", 0.25], ["F", "12i", 0.0132, 0.3668, 0.1429]], "relaxed_in": "r²SCAN+U (U = 1 eV on V)", "starting_structure": "a calculated one from the Alexandria database"}, "values": {"magnetic_order": "ferromagnetic", "kind_of_order_is_decided_in_this_method": false, "net_moment_μB_per_formula_unit": 3.0, "magnetisation_T": 0.28, "site_moments_μB": {"V": 2.28}, "with_spin_orbit": {"sizes_of_spin_moments_μB": {"V": 2.28}, "net_spin_moment_μB_per_formula_unit": 3.0}, "without_it_on_the_same_k_points": {"sizes_of_spin_moments_μB": {"V": 2.28}, "net_spin_moment_μB_per_formula_unit": 3.0}, "list_of_orders": [{"order": "parallel spins", "energy_meV_per_magnetic_atom": 0}, {"order": "spins opposed in 2/3 of the V–V pairs at 5.38 Å and 2/3 at 5.94 Å", "energy_meV_per_magnetic_atom": 0.0}, {"order": "spins opposed in none of the V–V pairs at 5.38 Å and half at 5.94 Å", "energy_meV_per_magnetic_atom": 0.1}, {"order": "spins opposed in 2/3 of the V–V pairs at 5.38 Å and half at 5.94 Å", "energy_meV_per_magnetic_atom": 0.1}]}, "ground_state": {"method": "r²SCAN+U", "program": "dft", "energy_above_hull_meV_per_atom": 86}, "notes_on_the_results": {"notes": ["By their coarse meshes of k-points, the list's energies can be several meV off.", "The lowest orders that were compared lie within 1 meV per magnetic atom of each other, so in this method the crystal would order only below about 10 K, if at all, unless other pairs of spins couple more strongly.", "The magnetic order is undecided, since the lowest states are too close to rank with confidence. One of them has opposed spins and no net moment, and the values are for another.", "This is the lowest state found from seven collinear starts. The list's distances and energies, per V, are from rougher runs with fewer k-points, on the structure relaxed from parallel spins. The gap depends on the order: in r²SCAN+U and on the same k-points, another state, with opposed spins and no net moment, has a gap that is 0.13 eV wider. The list leaves out further states, from +0.1 up."]}}